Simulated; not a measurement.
{"reaction": "ZrF4(CO) → ZrF4 + CO", "what": "Loss of CO from carbonyltetrafluorozirconium as a neutral molecule, in the gas", "ligands": {"CO": "carbonyl"}, "about": "Each species is calculated as one uncharged molecule in vacuum, in its lowest form found, whatever its form in a real solid, liquid or vapour. Molecules are chosen to fill series, and some have never been made.", "series": ["Loss of CO from MF4(CO) as a neutral molecule, in the gas", "Loss of L from ZrF4L as a neutral molecule, in the gas", "Loss of CO from Zr(CO)Z4 as a neutral molecule, in the gas"], "method": {"program": "The DFT code, in Gaussian basis sets, with all electrons and scalar relativity (X2C).", "structures": "Shapes, conformers and spins were searched with the learned potential OrbMol-v2. The lowest few of each spin were then relaxed in PBE0-D3(BJ), which also gave the harmonic vibrations. That used x2c-TZVPPall on C and H, and the energies' basis on other atoms.", "energies": "Single points on those structures, each with a search for lower electronic states, in x2c-TZVPPall (quadruple zeta from K on) with added diffuse functions, and with no counterpoise correction. Open shells are unrestricted, and so is a singlet where that lowers it. Each species has the spin that is lowest in ωB97M-V, which is the main method. ωB97M(2) is a double hybrid.", "CCSD(T)": "On restricted Hartree–Fock orbitals, in x2c-TZVPPall, plus MP2's change on going to x2c-QZVPPall with added diffuse functions. Hf to Hg instead have cc-pwCVTZ-PP and cc-pwCVQZ-PP, with core potentials. The valence is correlated, with any shells just under it, and the rest is frozen. It isn't extrapolated to a complete basis.", "thermal_terms": "An ideal gas at 1 bar, of rigid rotors with PBE0-D3(BJ)'s unscaled harmonic vibrations. The entropy of modes under about 100 cm⁻¹ is damped by Grimme's formula. Only one conformer counts, so entropies and free energies of floppy molecules are rough. All the methods share these terms, and the spin–orbit shift.", "charges_and_bond_orders": "Intrinsic charges and spin populations come from the DFT code's own form of intrinsic atomic orbitals, and bond orders are Wiberg–Mayer indices in similar orbitals.", "spin_orbit_coupling": "Its shift is that of self-consistent two-component PBE0, in a triple-zeta basis with spin–orbit core potentials on heavy atoms. A light degenerate radical has its first-order lowering instead, and a free F, Cl or Br atom has its hydride's shift plus that lowering (an atom's from the DFT code's built-in PBE atom)."}, "check_against_measurements": "This reaction counts as unchecked, as the check had too few cases like it. On 25 measured binding enthalpies of neutral ligands (mostly CO on transition metals, and amines and ethers on group 13), ωB97M-V is off by a mean of 13 kJ/mol (12%), and misses the marks that were set beforehand.", "check_of_the_search": "Of 139 random reactions that were searched again, with 2.5 times the effort and other random starts, 0 of 263 species and 2 of 32 saddles came out over 4 kJ/mol lower. The largest fall in a barrier was 41 kJ/mol (13%). The reaction enthalpies moved by a mean of 0.1 kJ/mol (0.04%). That leaves out 1 whose repeat hadn't ended.", "products_less_reactants": {"enthalpy_at_298_K_kJ_per_mol": {"ωB97M-V": 25.8, "PBE0-D3(BJ)": 25.4, "r²SCAN-D4": 27.3, "ωB97M(2)": 27.8, "CCSD(T)": 26.8}, "agreement": "The 5 values agree on its sign. They span 2 kJ/mol, or 9% of ωB97M-V's.", "its_parts_kJ_per_mol": {"ωB97M-V electronic energy": 30.3, "spin–orbit shift": 0.0, "PBE0-D3(BJ) zero-point energy": -4.6, "heating to 298 K": 0.1}, "PBE0-D3(BJ)_entropy_at_298_K_J_per_mol_K": 121, "ωB97M-V_Gibbs_energy_at_1_bar_kJ_per_mol": {"298 K": -10, "500 K": -36, "700 K": -62}, "D3(BJ)_dispersion's_part_of_PBE0's_value_kJ_per_mol": 4.8}, "the_broken_bond_in_PBE0-D3(BJ)": {"ligand": "CO", "distances_Å": {"Zr–C": 2.732}, "bond_order": 0.21, "relaxed_force_constant_N_per_m": 23, "ligand's_intrinsic_charge_e": 0.11, "ligand's_Bader_charge_e": 0.04, "electronic_energy_to_part_the_unrelaxed_fragments_kJ_per_mol": 37, "their_relaxation_afterwards_kJ_per_mol": {"the rest": -7, "the ligand": 0}}, "ceilings_on_the_rate": {"method": "A rough ceiling, as no path was searched: the equilibrium constant, times the rate at which the two products would rejoin if every collision of hard spheres 5 Å across did so, and at most kT/h. A barrier to rejoining, a change of spin or the need to line up makes the real rate lower, perhaps by powers of ten. It's the forward rate alone, in the high-pressure limit, so a small molecule at a reactor's pressure can be far slower, and a surface far faster. The rates aren't checked against measurements, and an error of 10 kJ/mol changes one 8-fold at 300 °C. The methods share their entropies, whose error can be tenfold too, and isn't in the spread.", "200 °C": "In every method it's at the cap that kT/h sets, 10^13.0 per s, so the energies don't limit it.", "300 °C": "In every method it's at the cap that kT/h sets, 10^13.1 per s, so the energies don't limit it.", "400 °C": "In every method it's at the cap that kT/h sets, 10^13.1 per s, so the energies don't limit it."}, "species": [{"species": "ZrF4(CO)", "name": "carbonyltetrafluorozirconium", "formula": "CF4OZr", "spin": "singlet", "starts_relaxed": {"by the learned potential": 32, "by DFT, until clearly higher": 5}, "in_PBE0-D3(BJ)": {"bonds_to_the_centre": [{"ligand": "F", "count": 3, "distances_Å": {"Zr–F": 1.903}, "bond_order": 0.81, "relaxed_force_constant_N_per_m": 380, "ligand's_intrinsic_charge_e": -0.51}, {"ligand": "F", "count": 1, "distances_Å": {"Zr–F": 1.892}, "bond_order": 0.84, "relaxed_force_constant_N_per_m": 407, "ligand's_intrinsic_charge_e": -0.49}, {"ligand": "CO", "count": 1, "distances_Å": {"Zr–C": 2.732}, "bond_order": 0.21, "relaxed_force_constant_N_per_m": 23, "ligand's_intrinsic_charge_e": 0.11}], "angles_degrees": {"C–Zr–F": [76, 180], "F–Zr–F": [104, 114]}, "centre's_charge_e": {"intrinsic": 1.9, "Bader": 2.78}, "dipole_moment_D": 2.26, "highest_filled_level_eV": -11.51, "orbital_gap_eV": 9.48, "zero_point_energy_kJ_per_mol": 39.2, "entropy_at_298_K_J_per_mol_K": 399, "strongest_harmonic_infrared_bands_[cm⁻¹,km/mol]": [[197, 50], [648, 79], [663, 417], [672, 151], [2291, 75]], "atoms_Å": "Zr 0.000 0.000 0.000; F -1.189 -1.446 -0.341; F 1.830 -0.505 0.128; F -0.074 1.039 -1.579; F -0.582 1.195 1.362; C 0.109 -1.499 2.281; O 0.158 -2.112 3.214"}}, {"species": "ZrF4", "name": "zirconium tetrafluoride", "formula": "F4Zr", "spin": "singlet", "starts_relaxed": {"by the learned potential": 16, "by DFT, until clearly higher": 3}, "in_PBE0-D3(BJ)": {"bonds_to_the_centre": [{"ligand": "F", "count": 4, "distances_Å": {"Zr–F": 1.891}, "bond_order": 0.84, "relaxed_force_constant_N_per_m": 410, "ligand's_intrinsic_charge_e": -0.49}], "angles_degrees": {"F–Zr–F": [109, 110]}, "centre's_charge_e": {"intrinsic": 1.98, "Bader": 2.78}, "dipole_moment_D": 0.0, "highest_filled_level_eV": -12.21, "orbital_gap_eV": 11.0, "zero_point_energy_kJ_per_mol": 21.3, "entropy_at_298_K_J_per_mol_K": 322, "strongest_harmonic_infrared_bands_[cm⁻¹,km/mol]": [[173, 78], [680, 639]], "atoms_Å": "Zr 0.000 0.000 0.000; F -0.240 1.356 -1.296; F 0.973 0.693 1.466; F 0.957 -1.440 -0.766; F -1.689 -0.608 0.596"}}, {"species": "CO", "name": "carbon monoxide", "formula": "CO", "smiles": "[C-]#[O+]", "spin": "singlet"}], "run_times": ["search over shapes, conformers and spins, with the learned potential OrbMol-v2, 3 runs (2 to 7 atoms): 11 to 41 s each on 4 vCPUs (AMD EPYC, Intel Xeon).", "PBE0-D3(BJ) relaxations and vibrations, in the DFT code, 3 runs (2 to 7 atoms): 6 to 410 s each on 4 vCPUs (AMD EPYC).", "single points in four functionals, with PBE0's charges and bond orders, in the DFT code, 3 runs (2 to 7 atoms): 9 to 74 s each on 4 vCPUs (AMD EPYC).", "PBE0 single points without and with spin–orbit coupling, in the DFT code, 3 runs (2 to 7 atoms): 3 to 10 s each on 4 vCPUs (AMD EPYC).", "CCSD(T) in a triple-zeta basis, and MP2 in a quadruple-zeta one, in the DFT code (7 atoms): 55 s on 16 vCPUs (AMD EPYC).", "CCSD(T) in a triple-zeta basis, and MP2 in a quadruple-zeta one, in the DFT code (5 atoms): 29 s on 8 vCPUs (AMD EPYC).", "CCSD(T) in a triple-zeta basis, and MP2 in a quadruple-zeta one, in the DFT code (2 atoms): 3 s on 4 vCPUs (AMD EPYC).", "PBE0-D3(BJ) single points of the two unrelaxed fragments, in the DFT code (5 atoms): 6 s on 4 vCPUs (AMD EPYC)."]}